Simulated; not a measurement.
{"fragment": "Mo(CO)6", "formula": "MoC6O6", "covered_by": "Cl*, 10 in the cell, or 6.1 a nm²", "face": "tetragonal MoSi₂(112)", "about": "Part of a network of reactions for the thermal atomic layer deposition of MoSi2 on itself. The slab was cut from the crystal at rev-vdW-DF2's lattice (a = 3.215, c = 7.867 Å), and is 8.3 Å thick, with its lowest 57% of atoms held and Si outermost. In rev-vdW-DF2 it had the lowest surface energy of 19 endings of 9 low-index faces that aren't polar, each in its smallest cell, at chemical potentials midway between those of the film's equilibria with its two neighbouring solids. In rev-vdW-DF2's tests of this slab with Cl, CO and an adatom, a finer k-mesh than the energies' moved an energy of adsorption by up to 0.02 eV (1.8%), a wider cell (where the site was the same) by 0.03 eV (2.3%), and more held layers by 0.09 eV (7.4%), where the percentages are of those energies' mean size. Its outer atoms shift off their symmetric places, in patterns that lie within 0.02 eV a cell of one another. The film is taken to be this form of the crystal, though it may grow in another, or be amorphous.", "method": "Plane-wave PAW DFT in our DFT code. rev-vdW-DF2 made the structures and vibrations, from starts that learned potentials proposed, and r²SCAN+rVV10, optB88-vdW and RPBE are single points on those structures. optB88-vdW is close kin to rev-vdW-DF2, so their agreement shows little. RPBE has no dispersion, so it binds large fragments too weakly, to the slab and to each other. A star marks what is adsorbed. Energies are electronic, with no zero-point energy unless they say so. PET-MAD ran with D3 dispersion. The slab is Mo32Si80, with its lowest 64 atoms held, in a cell of 1.65 nm² by 30 Å, with a dipole correction. Its k-mesh is 2×2 shifted for structures and 2×2 shifted for energies, which are extrapolated from a Gaussian smearing of 0.2 eV. Each energy had a search for lower electronic states. rev-vdW-DF2's also tested for a magnet, and the other methods have spin only where it found one. In a bond or a structure the slab's atoms are marked (s) and the layer's (l), and z is from the slab's highest atom under the layer alone. Atoms count as bonded within 1.22 times the sum of their covalent radii plus 0.1 Å, and hollows of different stacking aren't told apart. Wavenumbers are with the slab held still, so by the reduced mass the stretch of a bond to one of its atoms is too low, by up to about half where that atom is much the lighter. The layer is held still too, so the stretch of a heavy atom's bond to one of its light atoms can be several times too low. The layer's copies are spectators, and whatever the equation names is added to them. Every structure has that same count, which stay whole on the slab but are arranged anew, and its energy is taken against the layer alone, as its own search arranged it, which needn't be the lowest way. What is added can squeeze the spectators into the rest of a small cell, which can cost more than on a wide face at this coverage. Only a metal atom that is added, bare or in a complex, may bond to spectators, and not if one of its ligands is their like. Any other bond to one counts as another species, and so as another step. Whether such a layer would form, or last at a process's temperature, isn't tested here.", "the_layer_alone_in_rev-vdW-DF2": {"copies_by_their_bonds": {"Cl to 1 Si": 8, "Cl to 1 Mo and 1 Si": 2}, "it_rebuilds_the_face": "It moves atoms of the slab by up to about 1.4 Å."}, "known_errors": ["Against 9 binding energies of H, O and small molecules on Ru, Rh and Ir, derived from measurements, the mean absolute error was 0.33 eV (29% of the mean size) in rev-vdW-DF2, 0.49 (43%) in r²SCAN+rVV10, 0.33 (29%) in optB88-vdW and 0.29 (25%) in RPBE. In rev-vdW-DF2, all of them were too strong. RPBE's error is mostly that of NH₃ and two alkanes, which it binds too weakly or not at all. In rev-vdW-DF2, 7 differences between them of over 0.2 eV (0.61 on average) were 25% off, and 100% had the right sign. So rev-vdW-DF2 missed our pass mark (0.2 eV and 25%, with differences under 50% off and 85% right in sign). Trends between faces are barely tested. No measured case had a halogen, a precursor or a large ligand, or was on Mo or a compound.", "In all 26 whole reactions that were checked against tabulated enthalpies (of metal halides, carbonyls and RuO₄), all four methods put the way from the gaseous precursor to the film too far uphill, by a mean 1.6 to 1.9 eV a molecule (47% to 57% of the mean size). Their spread doesn't show this error, and how it's shared among the steps is unknown.", "That check is of clean faces. Among spectators only two values were checked, water's binding among O on Ru and CO's barrier to burning among O on Rh (with 0.44 of a layer, against the measured 0.5), and the mean absolute error was 0.18 eV (20% of the mean size) in rev-vdW-DF2, 0.33 (37%) in r²SCAN+rVV10, 0.18 (21%) in optB88-vdW and 0.27 (30%) in RPBE. These are too few for a pass.", "A lower arrangement may exist. A fragment that is no step's reactant has seldom had such a start.", "Of 161 random states and tops on covered faces, a search twice as long from another seed found one lower by over 0.1 eV for 29 (18%), by 1.12 eV at most, and only a higher one for 25. It found one for 1 of the 2 that had none.", "In 14 random cases with no spin in the narrower cells, VASP's r²SCAN+rVV10 gave the saddles' heights over their two ends within 0.008 eV of this program's on average (1.0% of their mean size), and 0.04 eV at worst."], "search": "The learned potential PET-MAD relaxed 112 starts, and then 64 changes to the lowest. The starts brought the free molecule down onto the layer or into a hole in it, or took its poses from the clean face, so a lower form may lie behind a barrier. One more had DFT's state on the clean face, held while the spectators settled. Another learned potential relaxed the lowest again. DFT relaxed 4 of the proposed structures.", "reaction": "Mo(CO)6(g) → Mo(CO)6*", "its_energy_eV": {"covered": {"rev-vdW-DF2": -0.5, "r²SCAN+rVV10": -0.59, "optB88-vdW": -0.72, "RPBE": 0.32, "range": "1.04 eV, 195% of their mean size (0.22 eV without RPBE)", "signs": "differ, but only by RPBE's"}, "clean": {"rev-vdW-DF2": -0.54, "r²SCAN+rVV10": -0.63, "optB88-vdW": -0.64, "RPBE": 1.01}}, "rise_from_the_clean_face_eV": {"rev-vdW-DF2": 0.03, "r²SCAN+rVV10": 0.03, "optB88-vdW": -0.08, "RPBE": -0.69, "range": "0.72 eV, 347% of their mean size (0.11 eV without RPBE)", "signs": "too near zero to tell"}, "in_rev-vdW-DF2": {"bonded": "it lies clear of the slab", "bonded_on_the_clean_face": "Mo to 1 Si; C to 2 Si; O to 1 Si", "bonds_to_the_slab_Å": "none, and the nearest contact is 3.06 Å", "own_bonds_Å": {"Mo1–C2": 2.06, "C2–O3": 1.15, "Mo1–C4": 2.06, "C4–O5": 1.15, "Mo1–C6": 2.06, "C6–O7": 1.15, "Mo1–C8": 2.04, "C8–O9": 1.15, "Mo1–C10": 2.06, "C10–O11": 1.15, "Mo1–C12": 2.06, "C12–O13": 1.15}, "bader_charge_e": -0.04, "bader_charges_e": {"Mo1": 1.41, "C2": 0.87, "O3": -1.1, "C4": 0.87, "O5": -1.1, "C6": 0.87, "O7": -1.1, "C8": 0.86, "O9": -1.15, "C10": 0.87, "O11": -1.1, "C12": 0.88, "O13": -1.1}, "work_function_eV": {"the_layer_alone": 5.62, "with_it": 5.59}, "wavenumbers_cm-1": "10 17 24 29 35 42 58 63 64 74 76 78 85 96 113 332 333 335 382 383 386 398 404 422 465 466 467 508 509 511 598 598 599 1958 1979 1980 2007 2008 2099", "to_the_nearest_spectators_Å": ["O9–Cl(l) 3.37", "O5–Cl(l) 3.47", "O7–Cl(l) 3.52"], "structure_Å": "Mo1 0.00 0.00 4.47; C2 1.52 1.38 4.65; O3 2.37 2.15 4.72; C4 -1.51 -1.38 4.25; O5 -2.35 -2.16 4.12; C6 1.36 -1.54 4.55; O7 2.11 -2.41 4.60; C8 0.25 0.12 2.45; O9 0.43 0.23 1.32; C10 -0.21 -0.07 6.53; O11 -0.31 -0.11 7.67; C12 -1.39 1.52 4.39; O13 -2.18 2.36 4.35; Cl(l) -0.30 3.52 1.46; Cl(l) -5.04 -2.60 1.98; Cl(l) 3.59 -1.37 1.57"}, "notes": ["Mo(CO)6* is bound differently on the clean face (Mo to 1 Si; C to 2 Si; O to 1 Si), so the two faces' values are of unlike states."], "doubts": ["Some of these results are doubtful; see the notes after them."], "notes_on_the_results": {"doubts": ["Mo(CO)6*, with the layer, moves an atom of the slab by about 1.36 Å, so it doesn't simply lie on the face as that was cut.", "In rev-vdW-DF2 1 of 4 starts of Mo(CO)6* on the clean face didn't stay as they were. The lowest of those became Mo(CO)5* + CO*, 0.20 eV below the given state, which may be short-lived."]}, "run_times": ["a search for a fragment's layers with the learned potential PET-MAD (136 atoms): 4,446 s on 16 vCPUs (AMD EPYC).", "anneals by molecular dynamics, and relaxations with a learned potential, and not DFT (122 atoms): 77 s on one shared H100.", "relaxations with a learned potential, and not DFT, 2 runs (122 to 135 atoms): 1 to 2 s each on one shared H100.", "rev-vdW-DF2 relaxation of a slab in our DFT code, 8 runs (122 to 135 atoms): 123 to 1,240 s each on 16 vCPUs (AMD EPYC, Intel Xeon).", "rev-vdW-DF2 single point on a slab in our DFT code, with a search for lower electronic states, 5 runs (122 to 135 atoms): 43 to 283 s each on 16 vCPUs (AMD EPYC).", "a search for a fragment's poses with the learned potential PET-MAD (125 atoms): 2,367 s on 16 vCPUs (AMD EPYC).", "a search for a fragment's poses among spectators with the learned potential PET-MAD (135 atoms): 2,258 s on 16 vCPUs (Intel Xeon).", "a search for spectators' places around a held fragment with the learned potential PET-MAD (135 atoms): 324 s on 16 vCPUs (AMD EPYC).", "r²SCAN+rVV10 single point on a slab in our DFT code, with a search for lower electronic states, 3 runs (122 to 135 atoms): 165 to 192 s each on 16 vCPUs (AMD EPYC).", "optB88-vdW single point on a slab in our DFT code, with a search for lower electronic states, 3 runs (122 to 135 atoms): 45 to 175 s each on 16 vCPUs (AMD EPYC, Intel Xeon).", "RPBE single point on a slab in our DFT code, with a search for lower electronic states, 3 runs (122 to 135 atoms): 34 to 37 s each on 16 vCPUs (AMD EPYC).", "rev-vdW-DF2 force constants of an adsorbate by finite differences in our DFT code, 3 runs (135 atoms): 571 to 1,271 s each on 16 vCPUs (AMD EPYC, Intel Xeon).", "rev-vdW-DF2 relaxation with a molecule's height held in our DFT code, with the learned potential PET-MAD choosing the steps (135 atoms): 429 s on 16 vCPUs (Intel Xeon)."]}